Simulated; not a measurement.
{"formula": "Cs3K3MnBr8", "space_group": "R-3m", "property": "magnetic ground state among collinear orders", "method": {"name": "r²SCAN+U+rVV10 (U = 1.7 eV on Mn)", "program": "dft", "known_error": "On oxides and halides with a U in our tests, it told rightly whether a magnet has a net moment or is an antiferromagnet in 158 of 184, missed measured ordered moments by 0.3 μB on average, and gave an order to 10 of 11 that really have none. Its competing phases and elements may have used any of our builds. Put on one zero, their energies agreed within 0.13 meV per atom in nine of ten, but about one magnetic run in fifty ended in another state."}, "notes": ["The moments are spins alone, and a site's is that within a sphere whose radius is about 0.4 of its atom's shortest bond.", "In our tests on five chlorides and bromides, the gap in r²SCAN with a U was up to 1.5 eV too narrow."], "caution": "Some of these results are doubtful; see the notes after them.", "values": {"magnetic_order": "ferromagnetic", "kind_of_order_is_decided_in_this_method": false, "net_moment_μB_per_formula_unit": 5.0, "magnetisation_T": 0.095, "site_moments_μB": {"Mn": 4.61}, "list_of_orders": [{"order": "spins opposed in 2/3 of the Mn–Mn pairs at 9.28 Å and 2/3 at 9.82 Å", "energy_meV_per_magnetic_atom": -0.1}, {"order": "spins opposed in 2/3 of the Mn–Mn pairs at 9.28 Å and 1/3 at 9.82 Å", "energy_meV_per_magnetic_atom": -0.1}, {"order": "spins opposed in none of the Mn–Mn pairs at 9.28 Å and all at 9.82 Å", "energy_meV_per_magnetic_atom": 0.0}, {"order": "parallel spins", "energy_meV_per_magnetic_atom": 0}]}, "structure": {"cell": {"a": 9.282, "c": 24.694}, "sites": [["Cs", "9d", 0.5, 0, 0.5], ["K", "9e", 0.5, 0, 0], ["Mn", "3a", 0, 0, 0], ["Br", "6c", 0, 0, 0.26], ["Br", "18h", 0.1411, 0.8589, 0.0632]], "relaxed_in": "r²SCAN+U+rVV10 (U = 1.7 eV on Mn)", "starting_structure": "a calculated one from the Alexandria database"}, "ground_state": {"method": "r²SCAN+U+rVV10", "program": "dft", "energy_above_hull_meV_per_atom": 61}, "notes_on_the_results": {"notes": ["By their coarse meshes of k-points, the list's energies can be several meV off.", "The magnetic order is undecided, since the lowest states are too close to rank with confidence. One of them has opposed spins and no net moment, and the values are for another. The spins lie 9.3 Å or more apart and hardly couple, so they would be paramagnetic at all but the lowest temperatures.", "No state is clearly lower than this one, of those found from four collinear starts. The list's distances and energies, per Mn, are from rougher runs with fewer k-points, on the structure relaxed from parallel spins. With the full k-points, and relaxed only where that promised a gain, the best other state lies 0.1 meV per Mn lower. That is so slight that parallel spins are shown by convention. The gap depends on the order: in r²SCAN+U+rVV10 and on the same k-points, another state, with opposed spins and no net moment, has a gap that is 0.13 eV wider."]}}